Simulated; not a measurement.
{"title": "Infrared bands before and after a step. First ligand exchange, on hydroxylated α-Al₂O₃(0001), with 15.3 bridging OH per nm²: SiH₂Cl₂ binds at O–H and loses Cl as HCl", "sort": "first ligand exchange", "process": "Steps of this sort occur in a precursor's half-cycle of atomic layer deposition. These molecules and this surface are one of many combinations that were calculated for comparison, and need not be a working process.", "equation": "O–H* + SiH₂Cl₂ → O–SiH₂Cl* + HCl", "notation": "A star marks what is bound to the surface.", "surface": "hydroxylated α-Al₂O₃(0001), with 15.3 bridging OH per nm²", "molecules": ["SiH₂Cl₂, dichlorosilane (DCS)", "HCl, hydrogen chloride"], "series": [{"series": "on several surfaces: SiH₂Cl₂ binds at X–H and loses Cl as HCl", "what_changes": "the surface", "here": "hydroxylated α-Al₂O₃(0001), with 15.3 bridging OH per nm²"}, {"series": "on hydroxylated α-Al₂O₃(0001), with 15.3 bridging OH per nm²: SiH₂L₂ binds at O–H and loses L as HL", "what_changes": "the ligand L", "here": "Cl"}, {"series": "on hydroxylated α-Al₂O₃(0001), with 15.3 bridging OH per nm²: a precursor of Si binds at O–H and loses Cl as HCl", "what_changes": "the rest of the precursor", "here": "SiH₂Cl₂"}, {"series": "on hydroxylated α-Al₂O₃(0001), with 15.3 bridging OH per nm²: SiH₂Cl₂ loses one Cl after another, the first as it arrives from the gas", "what_changes": "the number of ligands already lost", "here": 0}], "method": {"structures": "The slab was cut from the bulk crystal, with 4 Al–O₃–Al layers, of which the lowest is held. Each outer Al was replaced by three H. Its back is bare and relaxed. The cell has r²SCAN+rVV10's own lattice constants. A learned potential (or in a few steps a rule) proposed the step's product, and r²SCAN+rVV10 in our DFT code relaxed it and the surface before the step. Lower forms may exist. The periodic cell is 12.58 by 12.58 Å at 120°, with about 10 Å of vacuum along z. For this record each method relaxed all but the 35 held atoms again, in that same cell, by our quasi-Newton optimiser on VASP's forces, to 0.015 eV/Å unless a doubt says otherwise.", "dft": "Plane-wave PAW DFT in VASP 6.6.1, with a cutoff of 520 eV, the Γ point alone, Gaussian smearing of 0.01 eV, a dipole correction, and no spin unless a note says so. A value is r²SCAN+rVV10's unless it names another method.", "vibrations": "Each method's force constants are from central differences of its forces, at ±0.03 Å, or ±0.015 Å for an H on C, N, O, F or another H. Only the atoms whose positions are listed move: the added and the reacting groups, some other groups whose bond to H the step stretches, shortens or turns, and some of the atoms that hold them. The others are held in place, and atoms that a translation of the slab relates share their constants.", "bands": "A band gathers nearby modes with one assignment, and gives their summed intensity and their mean wavenumber, weighted by the intensities of r²SCAN+rVV10's modes. Another method's modes, and those with every moving H replaced by D, are matched by overlap, and left out where that is poor. Modes under 300 cm⁻¹ aren't given, nor the slab's own, nor most that are dark because like groups move out of phase. A band's coupling is the kinetic energy that the held neighbours would have as free masses, as a share of its own. It's stated from 4%, where the band is less sure, and the band is left out from 8%, or from 30% for a ligand's own motion. Some that are given still lie among the slab's own phonons, and would mix with them.", "assignments": "Our code makes the assignments, by each bond's share of the potential energy and the bends' kinetic energies. Shares are rough for bends, and for bonds in a ring or a bridge, so a name with a share under half is unsure too. “On” lists a group's bonded neighbours, and a dash says nothing of a bond's order. Symmetric and antisymmetric compare a bridge's bonds to like atoms, and otherwise the like bonds of the atom that is named first. A skeletal bend changes the directions of the named atom's bonds to heavy atoms. Its share is scaled down above 1100 cm⁻¹, where such motion is mostly recoil. A group is called hydrogen-bonded if its H points towards a C, N, O or F within 2.2 Å, and weakly so within 2.6 Å. Those limits are 2.3 and 2.9 Å for a heavier chalcogen or halogen, and 1.8 and 2.05 Å for a hydride. A force constant is the Cartesian one between the bond's two atoms, along the bond, and not a valence one.", "intensities": "An intensity is the usual double-harmonic one, per mole of cells, for only the named directions of the field. The normal one is from the slope of the whole cell's dipole, so it includes the slab's screening, and is that for a field in the vacuum. That slope is found from the forces in fields of ±0.1 V/Å in PBEsol, and otherwise from the displacements. The in-plane one sums both directions, from PBEsol's Born charges by perturbation theory, with no dipole correction. These are rough on so few k-points, and what their sum misses zero by is taken off the slab's own heavy atoms. ", "anharmonicity": "“With anharmonicity” is an estimate for stretches of H, which takes each bond as a Morse oscillator whose exponent is from DFT's forces at ±0.06 Å, with one exponent for all of a carbon's H. It's rough for hydrogen-bonded groups."}, "known_errors": ["Against 27 measured bands of groups on oxides and nitrides, mostly as powders or films, r²SCAN+rVV10's wavenumbers (with anharmonicity for stretches of H, and otherwise harmonic) are a median 1.5% off, or 27 cm⁻¹, with 11 too high. 25 are within 6%, and the worst is 9% off. Of 24 differences of 20 cm⁻¹ or more between like bands, 19 have the right sign, and their median error is 60%. 2 more measured bands couldn't be matched with a calculated one. 1 hadn't finished, and couldn't turn the verdict. That missed our marks, which were a median of 2.5%, nine in ten within 6%, four signs in five, and differences to 50%.", "Intensities weren't checked on surfaces. In 21 measured bands of 8 small gases, r²SCAN+rVV10's are a median 18% off, and lie between 0.7 and 1.6 times the measured ones, which are themselves unsure by 10 to 20%.", "The former's intensities of over 10 km/mol changed by a median of under 1% (at most 87%).", "The former's intensities of over 10 km/mol changed by a median 3% (at most 25%).", "Wavenumbers are unscaled, and are for this one structure at rest, with its periodic images moving in phase. Overtones, Fermi resonances, line widths, temperature, other conformers and sites, and coupling to groups that are held are all left out."], "before_the_step": {"moving_atoms": "H₃O₃", "modes_given": "6 of 18", "bands": [{"assignment": "O–H stretch of OH on two Al", "at": "O121 O122", "modes": 2, "harmonic_per_cm": {"r²SCAN+rVV10": 3865, "rev-vdW-DF2": 3732, "PBEsol": 3757}, "with_anharmonicity_per_cm": 3678, "harmonic_with_D_per_cm": 2813, "bond_Å": {"r²SCAN+rVV10": 0.957, "rev-vdW-DF2": 0.968, "PBEsol": 0.968}, "force_constant_eV_per_Å2": 51.1}, {"assignment": "O–H stretch of OH on two Al", "at": "O114", "modes": 1, "harmonic_per_cm": {"r²SCAN+rVV10": 3806, "rev-vdW-DF2": 3672, "PBEsol": 3674}, "with_anharmonicity_per_cm": 3619, "harmonic_with_D_per_cm": 2769, "bond_Å": {"r²SCAN+rVV10": 0.961, "rev-vdW-DF2": 0.972, "PBEsol": 0.973}, "force_constant_eV_per_Å2": 49.2}, {"assignment": "bend of OH on two Al", "at": "O114 O121", "modes": 1, "harmonic_per_cm": {"r²SCAN+rVV10": 924, "rev-vdW-DF2": 907, "PBEsol": 906}, "harmonic_with_D_per_cm": 699, "normal_intensity_km_per_mol": {"r²SCAN+rVV10": 1.6, "rev-vdW-DF2": 1.3, "PBEsol": 1.2}}, {"assignment": "bend of OH on two Al", "at": "O121 O122", "coupling_percent": 7, "modes": 2, "harmonic_per_cm": {"r²SCAN+rVV10": 794, "rev-vdW-DF2": 778, "PBEsol": 766}, "range_per_cm": [777, 809], "harmonic_with_D_per_cm": 629, "normal_intensity_km_per_mol": {"r²SCAN+rVV10": 7.4, "rev-vdW-DF2": 8.2, "PBEsol": 11}}], "strongest_left_out_for_their_coupling": ["bend of OH on two Al", "Al–O stretch of OH on two Al", "symmetric Al–O stretch of OH on two Al", "skeletal bend at OH on two Al"], "agreement": "rev-vdW-DF2's wavenumbers lie a mean 2.7% below r²SCAN+rVV10's, and it agrees on the order of 2 of 2 pairs of bands 20 to 200 cm⁻¹ apart. PBEsol's wavenumbers lie a mean 2.9% below r²SCAN+rVV10's, and it agrees on the order of 2 of 2 pairs of bands 20 to 200 cm⁻¹ apart.", "positions_Å": "O114 1.55 6.67 11.35; O121 0.62 4.21 11.31; O122 -0.28 8.88 11.31; H135 1.95 6.38 12.18; H141 0.79 4.47 12.22; H142 -0.11 9.14 12.22"}, "after_the_step": {"moving_atoms": "Al₂SiH₄O₃Cl", "modes_given": "12 of 33", "bands": [{"assignment": "O–H stretch of weakly hydrogen-bonded OH on two Al", "at": "O122", "share_percent": 52, "mixed_with": "O–H stretch of hydrogen-bonded OH on two Al (48%)", "modes": 1, "harmonic_per_cm": {"r²SCAN+rVV10": 3795, "rev-vdW-DF2": 3660, "PBEsol": 3643}, "with_anharmonicity_per_cm": 3595, "harmonic_with_D_per_cm": 2763, "bond_Å": {"r²SCAN+rVV10": 0.96, "rev-vdW-DF2": 0.972, "PBEsol": 0.973}, "force_constant_eV_per_Å2": 49.1, "hydrogen_bond": "2.34 Å from H to Cl"}, {"assignment": "O–H stretch of hydrogen-bonded OH on two Al", "at": "O121", "share_percent": 52, "mixed_with": "O–H stretch of weakly hydrogen-bonded OH on two Al (48%)", "modes": 1, "harmonic_per_cm": {"r²SCAN+rVV10": 3791, "rev-vdW-DF2": 3649, "PBEsol": 3621}, "with_anharmonicity_per_cm": 3590, "harmonic_with_D_per_cm": 2760, "normal_intensity_km_per_mol": {"r²SCAN+rVV10": 0.2, "rev-vdW-DF2": 42, "PBEsol": 45}, "bond_Å": {"r²SCAN+rVV10": 0.959, "rev-vdW-DF2": 0.97, "PBEsol": 0.973}, "force_constant_eV_per_Å2": 49.2, "hydrogen_bond": "1.72 Å from H to H"}, {"assignment": "Si–H stretch of SiH₂ on Cl and O", "at": "Si155", "modes": 2, "harmonic_per_cm": {"r²SCAN+rVV10": 2226, "rev-vdW-DF2": 2154, "PBEsol": 2149}, "range_per_cm": [2214, 2243], "by_field_per_cm": {"normal": 2241, "in_plane": 2225}, "with_anharmonicity_per_cm": 2146, "harmonic_with_D_per_cm": 1601, "normal_intensity_km_per_mol": {"r²SCAN+rVV10": 5.8, "rev-vdW-DF2": 4.6, "PBEsol": 4.0}, "in_plane_intensity_km_per_mol": {"PBEsol": 350}, "bond_Å": {"r²SCAN+rVV10": 1.477, "rev-vdW-DF2": 1.489, "PBEsol": 1.493}, "force_constant_eV_per_Å2": 16.8}, {"assignment": "scissor of SiH₂ on Cl and O", "at": "Si155", "share_percent": 59, "mixed_with": "wag of SiH₂ on Cl and O (30%)", "modes": 1, "harmonic_per_cm": {"r²SCAN+rVV10": 1027, "rev-vdW-DF2": 990, "PBEsol": 982}, "harmonic_with_D_per_cm": 748, "in_plane_intensity_km_per_mol": {"PBEsol": 0.4}}, {"assignment": "O–Si stretch of SiH₂ on Cl and O", "at": "Si155", "modes": 1, "harmonic_per_cm": {"r²SCAN+rVV10": 967, "rev-vdW-DF2": 928, "PBEsol": 938}, "harmonic_with_D_per_cm": 969, "bond_Å": {"r²SCAN+rVV10": 1.612, "rev-vdW-DF2": 1.626, "PBEsol": 1.623}, "force_constant_eV_per_Å2": 29.3}, {"assignment": "wag of SiH₂ on Cl and O", "at": "Si155", "share_percent": 45, "mixed_with": "scissor of SiH₂ on Cl and O (33%)", "modes": 1, "harmonic_per_cm": {"r²SCAN+rVV10": 918, "rev-vdW-DF2": 886, "PBEsol": 877}, "harmonic_with_D_per_cm": 693}, {"assignment": "bend of OH on two Al", "at": "O121 O122", "share_percent": 72, "coupling_percent": 4, "modes": 2, "harmonic_per_cm": {"r²SCAN+rVV10": 854, "rev-vdW-DF2": 838, "PBEsol": 825}, "range_per_cm": [853, 861], "by_field_per_cm": {"normal": 859, "in_plane": 853}, "harmonic_with_D_per_cm": 664}, {"assignment": "twist of SiH₂ on Cl and O", "at": "Si155", "share_percent": 52, "mixed_with": "bend of OH on two Al (33%)", "modes": 1, "harmonic_per_cm": {"r²SCAN+rVV10": 833, "rev-vdW-DF2": 805, "PBEsol": 789}, "normal_intensity_km_per_mol": {"r²SCAN+rVV10": 0.3, "rev-vdW-DF2": 0.1, "PBEsol": 0.9}}, {"assignment": "rock of SiH₂ on Cl and O", "at": "Si155", "share_percent": 39, "mixed_with": "antisymmetric Al–O stretch of O on two Al and Si (18%)", "modes": 1, "harmonic_per_cm": {"r²SCAN+rVV10": 671, "rev-vdW-DF2": 651, "PBEsol": 652}, "normal_intensity_km_per_mol": {"r²SCAN+rVV10": 1.8, "rev-vdW-DF2": 3.7, "PBEsol": 3.6}}, {"assignment": "Si–Cl stretch of Cl on Si", "at": "Cl159", "share_percent": 50, "mixed_with": "motion of the slab's own bonds (16%)", "coupling_percent": 23, "modes": 1, "harmonic_per_cm": {"r²SCAN+rVV10": 489, "rev-vdW-DF2": 472, "PBEsol": 476}, "bond_Å": {"r²SCAN+rVV10": 2.088, "rev-vdW-DF2": 2.107, "PBEsol": 2.095}, "force_constant_eV_per_Å2": 11.6}], "strongest_left_out_for_their_coupling": ["Al–O stretch of O on two Al and Si", "Al–O stretch of OH on two Al", "bend of OH on two Al", "skeletal bend at OH on two Al", "antisymmetric Al–O stretch of OH on two Al", "skeletal bend at Al on six O"], "agreement": "rev-vdW-DF2's wavenumbers lie a mean 3.3% below r²SCAN+rVV10's, and it agrees on the order of 13 of 13 pairs of bands 20 to 200 cm⁻¹ apart. PBEsol's wavenumbers lie a mean 3.8% below r²SCAN+rVV10's, and it agrees on the order of 13 of 13 pairs of bands 20 to 200 cm⁻¹ apart."}, "difference_spectrum": {"about": "r²SCAN+rVV10's harmonic spectrum of the moving groups alone, after the step less before, for a field along the normal, with Gaussian lines 20 cm⁻¹ wide at half height. These are its largest peaks above 1090 cm⁻¹ that come from the bands given, each as the km/mol of one line of the same height. A band that only shifts makes a loss beside a gain, though one of the two can be too low or too weak to be listed. Gases aren't included. Nor are any groups that were held, whose intensities can change by as much or more, as an adsorbate screens or turns them.", "peaks": [{"per_cm": 3865, "mostly": "O–H stretch of OH on two Al"}, {"per_cm": 3795, "mostly": "O–H stretch of weakly hydrogen-bonded OH on two Al"}, {"per_cm": 2243, "gain": 5.3, "mostly": "Si–H stretch of SiH₂ on Cl and O"}]}, "run_times": ["r²SCAN+rVV10 relaxation in VASP, after a rough warm-up in PBEsol, 2 runs (154 to 157 atoms): 777 to 2,614 s each on 32 vCPUs (AMD EPYC).", "r²SCAN+rVV10 force constants and dipole derivatives by finite differences in VASP, after a rough warm-up in PBEsol, 6 runs (154 to 157 atoms): 2,465 to 5,737 s each on 32 vCPUs (AMD EPYC, Intel Xeon).", "rev-vdW-DF2 relaxation in VASP, after a rough warm-up in PBEsol, 2 runs (154 to 157 atoms): 1,101 to 1,733 s each on 16 vCPUs (AMD EPYC).", "rev-vdW-DF2 force constants and dipole derivatives by finite differences in VASP, after a rough warm-up in PBEsol, 5 runs (154 to 157 atoms): 1,138 to 6,862 s each on 16 vCPUs (AMD EPYC).", "PBEsol relaxation in VASP, after a rough warm-up in PBEsol, 2 runs (154 to 157 atoms): 554 to 1,087 s each on 16 vCPUs (AMD EPYC, Intel Xeon).", "PBEsol force constants and dipole derivatives by finite differences in VASP, after a rough warm-up in PBEsol, 5 runs (154 to 157 atoms): 1,126 to 4,135 s each on 16 vCPUs (AMD EPYC, Intel Xeon).", "PBEsol Born charges by perturbation theory in VASP, after a rough warm-up in PBEsol, 2 runs (154 to 157 atoms): 4,507 to 5,777 s each on 16 vCPUs (AMD EPYC).", "PBEsol forces in two fields along the normal in VASP, after a rough warm-up in PBEsol, 2 runs (154 to 157 atoms): 464 to 792 s each on 16 vCPUs (AMD EPYC)."]}